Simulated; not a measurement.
{"formula": "SrCr(AsO4)2", "space_group": "C2/m", "property": "lattice thermal conductivity", "of": {"temperature_K": 300}, "method": {"name": "harmonic phonons by finite displacements in r²SCAN+U", "program": "Our DFT code for the forces and phonopy 4.13 for the interpolation, with our own scripts for the force constants and sums", "known_error": "In our tests of r²SCAN, 11 of 136 crystals with a measured structure had an imaginary mode, and in 7 crystals whose lowest mode was at 20i to 73i cm⁻¹, VASP's lay within 9 cm⁻¹ of it."}, "notes": ["Its magnetic state has less symmetry than its space group, as has any distortion that comes with it, which can split modes, and where it makes two kinds of one named point, the softer is listed.", "Wavevectors q are in the reciprocal axes of the conventional cell.", "The remaining notes are on the crystal's structure and ground state.", "r²SCAN+U can choose the wrong magnetic order, or give one to a crystal that really has none."], "caution": "Some of these results are doubtful; see the notes after them.", "values": {"conductivity_W_per_m_K": null}, "structure": {"cell": {"a": 7.956, "b": 5.403, "c": 7.424, "beta": 94.3}, "sites": [["Sr", "2a", 0, 0, 0], ["Cr", "2c", 0, 0, 0.5], ["As", "4i", 0.3734, 0, 0.7107], ["O", "4i", 0.2313, 0, 0.5265], ["O", "4i", 0.3058, 0, 0.9159], ["O", "8j", 0.0057, 0.2426, 0.307]], "relaxed_in": "r²SCAN+U (U = 1 eV on Cr)", "starting_structure": "a calculated one from the Alexandria database"}, "ground_state": {"method": "r²SCAN+U", "program": "our DFT code", "energy_above_hull_meV_per_atom": 50, "magnetic_order": "antiferromagnetic"}, "notes_on_the_results": {"notes": ["No conductivity was calculated, since the Boltzmann equation needs every phonon to be real.", "There are imaginary modes at 3 of the 8 wavevectors that were calculated. The lowest calculated mode is 57i cm⁻¹ at q = (0, 0, 1/2). It has 53% of its kinetic energy on Sr and 47% on O, and moves the atoms mostly along b. O moves furthest. So the crystal would distort at 0 K, unless zero-point motion prevents it. Heat can make such a structure stable, which harmonic phonons can't show.", "The remaining notes are on the crystal's structure and ground state.", "In our tests on oxides of tetravalent or pentavalent Cr, so narrow a gap in r²SCAN with a U was typically a quarter of HSE06's. So it may be several times too narrow, though the only one that we could set against measurement was too wide."]}, "run_times": {"this_property": ["Our DFT code, r²SCAN+U single point, 178 runs (spin-polarised): from 32 s (24 atoms, 192 k-points) to 2.3 min (48 atoms, 96 k-points) on 16 vCPUs, summing to 4.3 h.", "Our DFT code, PBEsol+U single point, 3 runs (24 atoms, spin-polarised): from 9 s (45 k-points) to 21 s (128 k-points) on 16 vCPUs (AMD EPYC), summing to 40 s.", "Our DFT code, PBEsol+U single point, 2 runs (24 atoms, 16 k-points, spin-polarised, light settings): 8 to 10 s each on 4 vCPUs (AMD EPYC).", "Our DFT code, PBEsol+U search for the lowest filling of the orbitals, 2 runs (24 atoms, 12 k-points, spin-polarised, light settings): 8 to 63 s each on 4 vCPUs (AMD EPYC).", "Our DFT code, PBEsol+U relaxation (24 atoms, 72 k-points, spin-polarised, 7 steps): 35 s on 16 vCPUs (AMD EPYC).", "Our DFT code, PBEsol+U single point with band energies, 2 runs (24 atoms, 128 k-points, spin-polarised): 23 s (bands at 14 k-points) and 40 s (bands at 232 k-points) on 16 vCPUs (AMD EPYC).", "Our DFT code, PBEsol+U DFPT permittivity and Born charges with their ground state (24 atoms, 128 k-points, further k-points of its own for the field's response, spin-polarised): 2.9 min on 16 vCPUs (AMD EPYC).", "phonopy, phonon spectrum and thermal properties from given force constants (12 atoms): 5 s on 4 vCPUs (AMD EPYC).", "phonopy, phonon density of states from given force constants (12 atoms): 2 s on 4 vCPUs (AMD EPYC).", "Together these used 70 vCPU-hours."]}}